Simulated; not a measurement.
{"formula": "SrNiO3", "space_group": "Pm-3m", "property": "orbital make-up of the electronic states", "method": {"name": "r²SCAN+U (U = 2.4 eV on Ni), with Löwdin's projections of the states", "program": "our DFT code", "known_error": "In our tests on eleven compounds of Cr to Ni, VASP's U, which acts on other orbitals than our DFT code's, gave the d states 1 to 9 points more of the valence edge, in one made the lowest empty state another band's, and moved the d states' centre up by up to 0.4 eV and the anion's p down by up to 0.6 in the five where those were compared, while another choice of orbitals often changes a share by 10 to 60% of itself."}, "notes": ["Our DFT code projects the states on free atoms' orbitals, made orthogonal by Löwdin's method, and our own script averages over energy, so counts and shares are approximate.", "A shell's centre is the mean energy of the middle 80% of its filled states, over all its element's atoms, and its marks are the means around their 10% and 90% points. Its count includes its share of the bonds, so a formally empty shell has one too.", "What a shell has below the lowest energy that is counted, as in the 2s bands of N, O and F, is left out, so its count can be short.", "Energies are from the Fermi level, and states are counted down to −12 eV. A shell may have gaps between its marks, so its centre is a mean and needn't be a level. Weight in a distant band can pull a mark far out, and the centre too.", "The U lowers the filled states of the shell that it acts on and raises the empty ones, so these figures depend on its size.", "Densities of states are of both spins, and are converged to about 5%, except beside narrow peaks and in dips. Those at the Fermi level are averaged over about 0.1 eV, so beside a steep edge they take in its tail.", "The rest of the states lies in shells that aren't named, such as most elements' outer s, or in no orbital, as between the atoms. Most metals' empty p shells aren't projected on, so their neighbours' counts and shares take in part of that weight.", "The empty d shell of Sr is projected on for the shares, and not for the counts.", "The d shell of Sr is wide enough to take in part of the neighbours' states, so its weight at the Fermi level can be too high.", "The remaining notes are on the crystal's structure and ground state.", "r²SCAN+U can choose the wrong magnetic order, or give one to a crystal that really has none."], "caution": "The crystal's structure or ground state is in some doubt; see the notes after the results.", "structure": {"cell": {"a": 3.833}, "sites": [["Sr", "1a", 0, 0, 0], ["Ni", "1b", 0.5, 0.5, 0.5], ["O", "3c", 0, 0.5, 0.5]], "relaxed_in": "r²SCAN+U (U = 2.4 eV on Ni)", "starting_structure": "a calculated one from the Materials Project"}, "values": {"filled_shells": {"Ni 3d": {"electrons_per_atom": 8.0, "centre_eV": -3.7, "lower_mark_eV": -5.5, "upper_mark_eV": -1.0}, "O 2p": {"electrons_per_atom": 5.0, "centre_eV": -2.29, "lower_mark_eV": -5.2, "upper_mark_eV": -0.5}}, "states_at_the_fermi_level_per_eV_per_atom": 0.48, "mean_states_per_eV_per_atom_in_ranges_from_the_fermi_level": {"−1.5 to 0 eV": 1.24, "−0.3 to 0 eV": 0.52, "0 to 0.3 eV": 0.39, "0 to 1.5 eV": 0.18}, "shares_at_the_fermi_level_percent": {"O 2p": 91, "Ni 3d": 6, "Sr 4d": 1, "the rest": 2}, "states_at_the_fermi_level_per_eV_per_atom_of_its_element": {"Sr 4d": 0.033, "Ni 3d": 0.14, "O 2p": 0.73}}, "ground_state": {"method": "r²SCAN+U", "program": "our DFT code", "energy_above_hull_meV_per_atom": 147, "magnetic_order": "ferrimagnetic"}, "notes_on_the_results": {"notes": ["Within 1.5 eV of the Fermi level the density of states, per eV and atom and averaged over about 0.1 eV, is highest (1.92) at −0.90 eV. It stays above half of that from −1.58 to −0.53 eV, which reaches beyond those 1.5 eV. Within 1.5 eV of the Fermi level it is lowest (0.098) at +1.10 eV.", "The remaining notes are on the crystal's structure and ground state.", "The crystal's relaxation began in space group Pnma with 20 atoms in the primitive cell, and ended within 0.03 Å of the higher symmetry of space group Pm-3m.", "The crystal lies 147 meV per atom above another structure of this formula, one from our own calculations in space group Pnma.", "The electrons with a U may settle in several states, and this is the lowest that a search found in this cell.", "The crystal comes out as a metal with its U, which suits insulators: a U favours moments, and an order of charges or orbitals that would open a gap can be missed."]}, "run_times": {"this_property": ["Our DFT code, r²SCAN+U single point with density of states, 2 runs (20 atoms, 245 k-points, 1,296-point k-mesh for the density of states, spin-polarised): 59 s to 2.7 min each on 16 vCPUs.", "Of these, the runs added for the analysis of the shells (methods run: r²SCAN+U) used 16 vCPU-minutes.", "Of these, the runs added for the analysis of the Fermi level (methods run: r²SCAN+U) used 43 vCPU-minutes.", "A calculation may also rest on runs that weren't added for it."]}}